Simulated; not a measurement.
{"formula": "ZnSnGe2O6", "space_group": "C2/c", "property": "spin–orbit splittings at the band edges", "method": {"name": "r²SCAN with spin–orbit coupling", "program": "dft", "known_error": "In our tests on 11 semiconductors with no atom heavier than tellurium, r²SCAN's split-off energies were typically 5% under the measured ones (in Carrier and Wei, arXiv:cond-mat/0403409), while its gaps are usually too narrow, and its spin splittings have had only one test against measurement (Sakano et al., arXiv:1205.3005)."}, "notes": ["The bands, and so the gap, were made self-consistent with spin–orbit coupling, with no atom moved.", "The crystal has an inversion, which with time reversal keeps every level twofold, so no band's spins are split.", "Coordinates of k are in the reciprocal axes of the conventional cell.", "The remaining notes are on the crystal's structure and ground state.", "The gap in r²SCAN is typically 20 to 30% too narrow, by our tests."], "caution": "The crystal's structure or ground state is in some doubt; see the notes after the results.", "structure": {"cell": {"a": 10.975, "b": 10.088, "c": 5.618, "beta": 109.67}, "sites": [["Zn", "4e", 0, 0.2184, 0.25], ["Sn", "4e", 0, 0.6465, 0.25], ["Ge", "8f", 0.2248, 0.0963, 0.7035], ["O", "8f", 0.0856, 0.1956, 0.61], ["O", "8f", 0.1366, 0.3129, 0.1521], ["O", "8f", 0.211, 0.0338, 0.4006]], "relaxed_in": "r²SCAN", "starting_structure": "a calculated one from the Alexandria database"}, "values": {"r²SCAN_gap_without_the_coupling_eV": 2.65, "r²SCAN_gap_with_the_coupling_eV": 2.64, "valence_top_at": "Γ", "conduction_bottom_at": "near k = (0.67, 0, −0.02)", "valence_spin_splitting_meV": 0, "valence_spin_splitting_coefficient_α_eV_Å": 0, "conduction_spin_splitting_meV": 0, "conduction_spin_splitting_coefficient_α_eV_Å": 0}, "ground_state": {"method": "r²SCAN", "program": "dft", "energy_above_hull_meV_per_atom": 106, "magnetic_order": "none"}, "notes_on_the_results": {"notes": ["Without the coupling, neither edge is a threefold level that lies clear of the other bands, so no split-off energy is given.", "The remaining notes are on the crystal's structure and ground state.", "Learned potentials relaxed some other structures of this formula and put them higher, and DFT didn't calculate them, so one may still be lower."]}, "run_times": {"this_property": ["r²SCAN+SOC single point with band energies (20 atoms, 36 k-points, with a search for the band edges over many further k-points): 21 s on 16 vCPUs (AMD EPYC)."]}}